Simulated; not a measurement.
{"series": "Capture at the levels of Re_Zr in monoclinic ZrO₂", "what_changes": "the charge", "about": "These values are gathered from the members' own records, and the series may have further members that aren't given here. A pair of members is compared in the methods that have both. The methods disagree on it if two put it in opposite orders, each by more than any stated margin, and it's otherwise too close to tell if one is within that margin. Signs are counted likewise. A percentage is null where the mean size is within the margin. Agreement between methods doesn't show that they're right.", "quantities": [{"quantity": "the level above the valence band, in eV", "methods_and_checks": ["DFT, in supercells of 120 to 224 sites, with the screened hybrid HSE06, r²SCAN with 1/ε∞ of exact exchange (DD-r²SCAN), the middle-range hybrid HISS and plain r²SCAN. Each has its own band edges and its own curves, along the line between the two charges' minima. A small v is a vacancy. HSE06's levels passed their lab check, missing 55 measured ones, mostly in Si, Ge and GaN, by 0.13 eV on average (10% of the gap), while HISS's and r²SCAN's failed it. HSE06's differences within a host missed by 0.14 eV, nearly their own mean size, its only three in oxides were about 0.4 eV too shallow, and no gate oxide or silicon nitride was checked."], "members": [{"member": "(+3/+2)", "HSE06": 1.45, "DD-r²SCAN": 1.68, "HISS": 1.65, "r²SCAN": 0.94}, {"member": "(+2/+1)", "HSE06": 2.01, "DD-r²SCAN": 2.22, "r²SCAN": 1.46}, {"member": "(+1/0)", "note": "Its own record has further notes.", "HSE06": 2.96, "DD-r²SCAN": 3.22, "HISS": 3.32, "r²SCAN": 2.43}, {"member": "(0/-1)", "HSE06": 4.64, "DD-r²SCAN": 5.08, "HISS": 5.24, "r²SCAN": 3.89}, {"member": "(-2/-3)", "note": "-2 is never the stable charge. -3 is never the stable charge. Its own record has further notes.", "HSE06": 4.83, "DD-r²SCAN": 5.26, "HISS": 5.72, "r²SCAN": 3.86}, {"member": "(-4/-5)", "note": "-4 is never the stable charge.", "HSE06": 4.82, "DD-r²SCAN": 5.31, "HISS": 5.66, "r²SCAN": 4.05}]}, {"quantity": "the mean of the two charges' relaxation energies, in eV", "methods_and_checks": ["DFT, in supercells of 120 to 224 sites, with the screened hybrid HSE06, r²SCAN with 1/ε∞ of exact exchange (DD-r²SCAN), the middle-range hybrid HISS and plain r²SCAN. Each has its own band edges and its own curves, along the line between the two charges' minima. A small v is a vacancy. These missed their lab check: 20 in HSE06, mostly in GaN, were too large by 0.17 eV on average (53% of their mean), as an offset and not a factor, though changes within a host were good to 28%."], "members": [{"member": "(+3/+2)", "DD-r²SCAN": 0.92, "HISS": 0.99, "r²SCAN": 0.78}, {"member": "(+2/+1)", "HSE06": 0.99, "DD-r²SCAN": 1.01, "HISS": 1.08, "r²SCAN": 0.87}, {"member": "(+1/0)", "note": "Its own record has further notes.", "HSE06": 1.52, "DD-r²SCAN": 1.56, "HISS": 1.65, "r²SCAN": 1.37}, {"member": "(0/-1)", "note": "r²SCAN's rests on an extended curve.", "HSE06": 0.77, "DD-r²SCAN": 0.81, "HISS": 0.89, "r²SCAN": 0.64}, {"member": "(-2/-3)", "note": "-2 is never the stable charge. -3 is never the stable charge. Its own record has further notes.", "HSE06": 1.03, "DD-r²SCAN": 1.08, "HISS": 1.14}, {"member": "(-4/-5)", "note": "-4 is never the stable charge.", "HSE06": 0.74, "DD-r²SCAN": 0.76, "HISS": 0.81, "r²SCAN": 0.64}]}, {"quantity": "the classical barrier to capturing an electron, in eV, where the level is in the gap and the curves give one under 2.5", "methods_and_checks": ["DFT, in supercells of 120 to 224 sites, with the screened hybrid HSE06, r²SCAN with 1/ε∞ of exact exchange (DD-r²SCAN), the middle-range hybrid HISS and plain r²SCAN. Each has its own band edges and its own curves, along the line between the two charges' minima. A small v is a vacancy. These missed their lab check: half of 16 in HSE06 were 0.12 to 2.3 eV where the measured activation energy is under 0.09, so a high one doesn't show that the real capture is slow."], "members": [{"member": "(+3/+2)", "note": "HSE06's and r²SCAN's rest on an extended curve."}, {"member": "(+2/+1)"}, {"member": "(+1/0)", "note": "Its own record has further notes. HSE06's, DD-r²SCAN's and r²SCAN's rest on an extended curve.", "r²SCAN": 0.02}, {"member": "(0/-1)", "note": "DD-r²SCAN's and r²SCAN's rest on an extended curve.", "HSE06": 0.0, "DD-r²SCAN": 0.01, "HISS": 0.0, "r²SCAN": 0.05}, {"member": "(-2/-3)", "note": "-2 is never the stable charge. -3 is never the stable charge. Its own record has further notes."}, {"member": "(-4/-5)", "note": "-4 is never the stable charge.", "HSE06": 0.02, "DD-r²SCAN": 0.0, "HISS": 0.03}]}, {"quantity": "the classical barrier to capturing a hole, in eV, where the level is in the gap and the curves give one under 2.5", "methods_and_checks": ["DFT, in supercells of 120 to 224 sites, with the screened hybrid HSE06, r²SCAN with 1/ε∞ of exact exchange (DD-r²SCAN), the middle-range hybrid HISS and plain r²SCAN. Each has its own band edges and its own curves, along the line between the two charges' minima. A small v is a vacancy. These missed their lab check: half of 16 in HSE06 were 0.12 to 2.3 eV where the measured activation energy is under 0.09, so a high one doesn't show that the real capture is slow."], "members": [{"member": "(+3/+2)", "r²SCAN": 0.01}, {"member": "(+2/+1)", "note": "HSE06's, DD-r²SCAN's and HISS's rest on an extended curve."}, {"member": "(+1/0)", "note": "Its own record has further notes. HSE06's is 0.5 to 0.8, by where the extension begins. r²SCAN's rests on an extended curve."}, {"member": "(0/-1)", "note": "HSE06's is over 2.5."}, {"member": "(-2/-3)", "note": "-2 is never the stable charge. -3 is never the stable charge. Its own record has further notes. HSE06's is over 2.5."}, {"member": "(-4/-5)", "note": "-4 is never the stable charge. HSE06's is over 2.5."}]}]}